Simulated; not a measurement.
{"material": "amorphous Sr₀.₉Y₀.₁O₁.₀₅ on 4H-SiC", "family": "amorphous insulators on GaN and silicon carbide", "design": {"channel": "4H-SiC", "host": "Sr", "guest": "Y", "share": 0.1, "nitrogen": 0}, "what": "one cell of amorphous Sr₀.₉Y₀.₁O₁.₀₅", "formula": "Sr41Y4O47", "method": "Quenched from the melt with the learned potential PET-MAD, which also gave the vibrations, and relaxed with its cell in r²SCAN (our DFT code). The gap with vibrations is from one snapshot, so its difference from the gap at rest is noisy. A gap is at Γ. It passes over one filled level for every 20 anions, and up to as many empty ones that are spread over fewer than ten atoms. Our DFT code is version 0.2.0, and VASP is version 6.6.1, in our patched build r10. PET-MAD gives forces in two ways, as the gradient of its energy and by a quicker direct prediction, which needn't agree with it. This cell was quenched with the gradient, and the glasses in the method's own check against measurements with the direct forces. The optical permittivity is from r²SCAN in VASP.", "check_against_measurements": {"summary": "Barriers for holes were compared with 18 photoemission values from three groups, mostly of simple oxides on GaN. A change of insulator within one group's values was 0.63 eV off, against 1.03 eV for predicting no change, but among the metal oxides alone it was hardly better than predicting no change. Barriers for electrons failed the same check (1.6 eV off, no better than no change), and oxynitrides, the interface's own dipole and the other properties are unchecked.", "properties": {"barrier for holes": {"bar": "missed, with an error in a change of 0.63 eV, where 0.5 was allowed and predicting no change gives 1.03", "least_change_taken_as_resolved": "0.65 eV"}}, "failed": {"barrier for electrons": "an error in a change of 1.63 eV, against a bar of 0.50 and 1.60 for predicting no change"}}, "known_limit": "Against 12 measured cases on GaN and SiC, ten of this method's conduction edges were within about 0.8 eV, as often high as low. MgO's was about 3 eV too low, and that of an oxide of Al and Ti 1.5 eV too high. So a change in the barrier for electrons between insulators was no better than predicting none.", "caveats": ["By our own rule, a cell is partly crystallised if its cations' strongest Bragg peak is over half a perfect crystal's. Glassy ones have 0.15 to 0.4 of it, and some lie between.", "The hybrid's gaps of these glasses can miss those of real films by about 2 eV either way. Silica's is 9.9 eV against a measured 8.9 (Afanas'ev and Stesmans, 2000), and MgO's barriers on GaN are 2.3 eV for holes and 0.1 for electrons, against a measured 1.2 and 2.8 (Supardan and colleagues, 2019)."], "quench_ps": 13.8, "partly_crystallised": false, "density_g_cm3": 4.392, "optical_permittivity_zz": 3.377, "gap_ev": {"r2scan": 2.642, "hse06": 3.587, "dielectric_dependent_pbe0": 4.697, "dielectric_dependent_pbe0_with_vibrations": 4.334}, "cations": {"Sr": {"anions_around": 5.195, "median_bond_angstrom": 2.507}, "Y": {"anions_around": 5.5, "median_bond_angstrom": 2.259}}, "largest_force_left_ev_angstrom": 0.029, "structure_from_learned_potential": {"lattice_angstrom": [[12.189, 0.0, 0.0], [0.0, 12.189, 0.0], [0.0, 0.0, 12.189]], "sites_fractional": [["O", 0.2661, 0.1917, 0.2147], ["Sr", 0.1594, 0.0099, 0.1789], ["Sr", 0.1315, 0.9106, 0.4592], ["Sr", 0.1767, 0.3366, 0.372], ["Y", 0.4687, 0.07, 0.8117], ["Sr", 0.335, 0.5362, 0.001], ["Sr", 0.3888, 0.0851, 0.3457], ["Sr", 0.069, 0.6876, 0.0104], ["O", 0.6409, 0.0752, 0.7482], ["Sr", 0.6605, 0.8624, 0.7601], ["O", 0.2123, 0.8258, 0.624], ["O", 0.4589, 0.2196, 0.6874], ["O", 0.8127, 0.2406, 0.2995], ["Sr", 0.9355, 0.9149, 0.9886], ["Sr", 0.1236, 0.1792, 0.8862], ["O", 0.2818, 0.9109, 0.3283], ["O", 0.527, 0.9896, 0.2283], ["O", 0.7715, 0.2358, 0.9014], ["O", 0.3801, 0.0189, 0.5362], ["Sr", 0.8678, 0.5657, 0.7193], ["Sr", 0.4026, 0.5428, 0.316], ["O", 0.0928, 0.8173, 0.1499], ["O", 0.7695, 0.0326, 0.0922], ["Sr", 0.0948, 0.6012, 0.4679], ["O", 0.3151, 0.9396, 0.0494], ["O", 0.7084, 0.8028, 0.3108], ["O", 0.0537, 0.8142, 0.8558], ["Sr", 0.2775, 0.1567, 0.622], ["O", 0.4325, 0.8826, 0.7709], ["O", 0.5897, 0.8754, 0.5481], ["Sr", 0.8536, 0.1336, 0.7192], ["O", 0.5838, 0.4859, 0.6362], ["O", 0.5238, 0.196, 0.939], ["O", 0.2267, 0.3404, 0.949], ["O", 0.7961, 0.2781, 0.5859], ["Sr", 0.5088, 0.8327, 0.3493], ["Sr", 0.7955, 0.8463, 0.4893], ["O", 0.7661, 0.4822, 0.1102], ["O", 0.7865, 0.733, 0.6586], ["O", 0.6037, 0.5168, 0.3642], ["Sr", 0.9489, 0.8552, 0.6981], ["Sr", 0.6663, 0.8628, 0.103], ["O", 0.7378, 0.4708, 0.8431], ["O", 0.0562, 0.0664, 0.0193], ["Sr", 0.6431, 0.356, 0.0123], ["Sr", 0.6565, 0.3186, 0.7265], ["Sr", 0.1854, 0.6843, 0.7532], ["O", 0.5556, 0.9718, 0.9554], ["O", 0.2636, 0.4727, 0.178], ["Sr", 0.5702, 0.5728, 0.8152], ["Sr", 0.395, 0.3253, 0.8457], ["Sr", 0.7937, 0.6219, 0.973], ["O", 0.2705, 0.4788, 0.4484], ["Sr", 0.6736, 0.3363, 0.4276], ["Sr", 0.57, 0.0817, 0.5637], ["Sr", 0.9378, 0.1401, 0.438], ["O", 0.2844, 0.0999, 0.8114], ["O", 0.0528, 0.545, 0.6489], ["Sr", 0.2868, 0.7898, 0.1729], ["Y", 0.3941, 0.8498, 0.5979], ["Sr", 0.4502, 0.805, 0.9566], ["Sr", 0.8947, 0.4127, 0.2459], ["Sr", 0.1245, 0.4468, 0.8066], ["Sr", 0.932, 0.8253, 0.258], ["Sr", 0.9881, 0.3532, 0.5827], ["Sr", 0.6236, 0.6391, 0.5237], ["Sr", 0.3877, 0.5067, 0.5962], ["O", 0.978, 0.5532, 0.8928], ["O", 0.4987, 0.4573, 0.9478], ["Sr", 0.69, 0.0779, 0.2805], ["Sr", 0.6617, 0.6211, 0.2161], ["O", 0.0105, 0.4365, 0.4017], ["O", 0.4327, 0.6888, 0.5106], ["Sr", 0.9229, 0.1473, 0.1471], ["O", 0.8952, 0.0024, 0.5724], ["O", 0.8459, 0.7647, 0.0882], ["O", 0.8256, 0.9663, 0.8359], ["O", 0.987, 0.0218, 0.293], ["Sr", 0.4365, 0.0817, 0.0825], ["Y", 0.7016, 0.0782, 0.9282], ["O", 0.2631, 0.7104, 0.9505], ["O", 0.4709, 0.697, 0.1932], ["O", 0.116, 0.2103, 0.5112], ["Sr", 0.9016, 0.373, 0.9397], ["O", 0.63, 0.7292, 0.9227], ["O", 0.0147, 0.3261, 0.1161], ["Sr", 0.2233, 0.9163, 0.8814], ["Y", 0.1928, 0.3255, 0.1182], ["O", 0.5669, 0.1781, 0.3951], ["O", 0.3109, 0.5144, 0.7752], ["O", 0.989, 0.7735, 0.4449], ["O", 0.006, 0.2903, 0.7773]]}, "structure_after_r2scan": {"lattice_angstrom": [[10.921, -0.024, 0.201], [-0.024, 12.355, -0.576], [0.201, -0.576, 13.199]], "sites_fractional": [["O", 0.2937, 0.1779, 0.2044], ["Sr", 0.1463, 0.026, 0.2022], ["Sr", 0.1382, 0.8994, 0.456], ["Sr", 0.1701, 0.3711, 0.3387], ["Y", 0.4722, 0.0719, 0.8222], ["Sr", 0.3128, 0.5172, 0.0242], ["Sr", 0.3669, 0.103, 0.3565], ["Sr", 0.0679, 0.7001, 0.9887], ["O", 0.6698, 0.079, 0.7368], ["Sr", 0.6666, 0.8584, 0.7414], ["O", 0.1765, 0.7845, 0.6031], ["O", 0.4354, 0.1898, 0.702], ["O", 0.7943, 0.2498, 0.3142], ["Sr", 0.9213, 0.9189, 0.9946], ["Sr", 0.0559, 0.1716, 0.8896], ["O", 0.2691, 0.9172, 0.3079], ["O", 0.518, 0.0057, 0.2295], ["O", 0.8517, 0.2462, 0.9687], ["O", 0.3378, 0.9848, 0.5313], ["Sr", 0.848, 0.5911, 0.7458], ["Sr", 0.4274, 0.53, 0.2943], ["O", 0.0927, 0.8607, 0.1006], ["O", 0.7577, 0.0408, 0.0734], ["Sr", 0.079, 0.6214, 0.4877], ["O", 0.3832, 0.9196, 0.0403], ["O", 0.715, 0.8525, 0.3152], ["O", 0.0672, 0.8094, 0.855], ["Sr", 0.2372, 0.153, 0.6164], ["O", 0.4132, 0.9065, 0.759], ["O", 0.5672, 0.8382, 0.5414], ["Sr", 0.8817, 0.1222, 0.6799], ["O", 0.5731, 0.4475, 0.6054], ["O", 0.5599, 0.1949, 0.9347], ["O", 0.1644, 0.3577, 0.963], ["O", 0.8101, 0.258, 0.5713], ["Sr", 0.4915, 0.8614, 0.3512], ["Sr", 0.8127, 0.8439, 0.4821], ["O", 0.7679, 0.4987, 0.1172], ["O", 0.818, 0.7458, 0.639], ["O", 0.6424, 0.536, 0.3701], ["Sr", 0.9954, 0.8633, 0.7003], ["Sr", 0.6246, 0.891, 0.0924], ["O", 0.7171, 0.4473, 0.8188], ["O", 0.0838, 0.109, 0.0536], ["Sr", 0.6575, 0.3661, 0.9812], ["Sr", 0.6473, 0.3018, 0.7036], ["Sr", 0.2064, 0.6614, 0.7519], ["O", 0.6019, 0.9568, 0.9105], ["O", 0.2955, 0.4242, 0.177], ["Sr", 0.5203, 0.5422, 0.7885], ["Sr", 0.357, 0.3079, 0.8533], ["Sr", 0.7488, 0.6155, 0.9739], ["O", 0.2796, 0.5195, 0.429], ["Sr", 0.6595, 0.3231, 0.4533], ["Sr", 0.5445, 0.0549, 0.5772], ["Sr", 0.947, 0.1548, 0.425], ["O", 0.2941, 0.1205, 0.8969], ["O", 0.0475, 0.5389, 0.6631], ["Sr", 0.3038, 0.7995, 0.153], ["Y", 0.3746, 0.8301, 0.6124], ["Sr", 0.454, 0.7975, 0.8976], ["Sr", 0.848, 0.4327, 0.289], ["Sr", 0.0886, 0.4245, 0.8023], ["Sr", 0.927, 0.8401, 0.2381], ["Sr", 0.0017, 0.3635, 0.5706], ["Sr", 0.6173, 0.6291, 0.5436], ["Sr", 0.3558, 0.4746, 0.5877], ["O", 0.9547, 0.5562, 0.908], ["O", 0.48, 0.4504, 0.9395], ["Sr", 0.7022, 0.0635, 0.2986], ["Sr", 0.691, 0.66, 0.2351], ["O", 0.9886, 0.4504, 0.421], ["O", 0.4162, 0.6622, 0.656], ["Sr", 0.895, 0.1767, 0.1478], ["O", 0.9549, 0.9928, 0.5493], ["O", 0.81, 0.7711, 0.0807], ["O", 0.9093, 0.0197, 0.8364], ["O", 0.9445, 0.0342, 0.2783], ["Sr", 0.4545, 0.0994, 0.0866], ["Y", 0.7348, 0.0958, 0.917], ["O", 0.283, 0.6876, 0.9565], ["O", 0.4777, 0.7024, 0.2206], ["O", 0.1569, 0.2272, 0.4653], ["Sr", 0.9486, 0.4163, 0.0309], ["O", 0.6447, 0.7011, 0.842], ["O", 0.0286, 0.3386, 0.1816], ["Sr", 0.2085, 0.9514, 0.947], ["Y", 0.1959, 0.2786, 0.1064], ["O", 0.561, 0.1487, 0.4333], ["O", 0.2946, 0.4667, 0.7636], ["O", 0.988, 0.7624, 0.3916], ["O", 0.0675, 0.241, 0.7171]]}, "run_times": ["r²SCAN and HSE06 on the channel's crystal in our DFT code (8 atoms): 8 s on 16 vCPUs (Intel Xeon).", "melt and quench of the insulator on the channel with PET-MAD, 10 runs (272 atoms): 729 to 3,270 s each on 16 vCPUs (AMD EPYC, Intel Xeon).", "r²SCAN relaxation of the stack in our DFT code, 10 runs (368 atoms): 318 to 1,386 s each on 16 vCPUs (Intel Xeon).", "melt, quench and vibrations of the glass with PET-MAD, on its energy's gradient, 6 runs (92 atoms): 2,217 to 3,689 s each on 4 vCPUs (AMD EPYC).", "r²SCAN relaxation of the glass in our DFT code, 6 runs (92 atoms): 146 to 707 s each on 16 vCPUs (AMD EPYC, Intel Xeon).", "levels of the glass in our DFT code, once with HSE06 and twice with dielectric-dependent PBE0, 6 runs (92 atoms): 239 to 490 s each on 16 vCPUs (AMD EPYC, Intel Xeon)."]}